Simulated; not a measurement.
{"formula": "CsRbTl2Cl4", "space_group": "P2/m", "property": "relaxed structure and formation energy", "method": {"name": "r²SCAN+rVV10", "program": "our DFT code"}, "notes": ["A learned potential took the relaxation's first steps, and DFT finished it. No distortion of lower symmetry was looked for, except any that an order of spins or orbitals brings, so the crystal may be unstable against one.", "The values with spin–orbit coupling rest on a further run, with no atom moved. All the others leave it out. In our tests on six compounds, our DFT code and VASP differed by 0.01 eV per atom on average in the coupling's effect on the formation energy.", "The hull is built from a list of measured and predicted phases of these elements, in the same method. Most of those were relaxed by a learned potential and then loosely by DFT, which in a few left the potential's cell as it was.", "Without spin–orbit coupling, which lowers free atoms of Tl, Pb, Bi and Po, the cohesive energy is too high.", "A label such as Tl1 counts that element's sites, in the structure's order.", "The formation energy is relative to bcc Cs, bcc Rb, hcp Tl and Cl₂ molecules.", "Our list of phases has no other structure of this formula, so none was compared.", "Without spin–orbit coupling, the gap in r²SCAN+rVV10 of a halide of Tl or Pb is typically about 10% too narrow.", "With spin–orbit coupling a gap in r²SCAN+rVV10 is usually too narrow, so it needn't be nearer the real one than the gap without."], "structure": {"cell": {"a": 7.98, "b": 4.64, "c": 8.059, "beta": 109.58}, "sites": [["Cs", "1a", 0, 0, 0], ["Rb", "1f", 0, 0.5, 0.5], ["Tl", "1e", 0.5, 0.5, 0], ["Tl", "1g", 0.5, 0, 0.5], ["Cl", "2m", 0.2604, 0, 0.7464], ["Cl", "2n", 0.2664, 0.5, 0.2627]], "relaxed_in": "r²SCAN+rVV10", "before_relaxation": {"source": "a calculated one from the Alexandria database", "space_group": "P2/m", "cell": {"a": 8.176, "b": 4.749, "c": 8.216, "beta": 109.65}, "sites": [["Cs", "1a", 0, 0, 0], ["Rb", "1f", 0, 0.5, 0.5], ["Tl", "1e", 0.5, 0.5, 0], ["Tl", "1g", 0.5, 0, 0.5], ["Cl", "2m", 0.2591, 0, 0.7466], ["Cl", "2n", 0.2651, 0.5, 0.2618]]}}, "values": {"formation_energy_eV_per_atom": -1.722, "energy_above_hull_meV_per_atom": 40, "cohesive_energy_eV_per_atom": 3.17, "band_gap_eV": 3.63, "gap_is_direct": false, "least_direct_gap_eV": 3.75, "density_g_per_cm3": 4.54, "volume_Å3_per_atom": 35.15, "magnetic_order": "none", "formation_energy_with_spin_orbit_eV_per_atom": -1.677, "band_gap_with_spin_orbit_eV": 3.44, "least_direct_gap_with_spin_orbit_eV": 3.55, "dimensions_of_bonding": 3, "is_polar": false, "nearest_neighbours_Å": {"Tl–Cl": 3.18, "Rb–Cl": 3.3, "Cs–Cl": 3.37}, "neighbours": {"Cs": "6 Cl at 3.37 Å [CsCl₆ octahedron, angles 87 to 93°]", "Rb": "6 Cl at 3.30 Å [RbCl₆ octahedron]", "Tl1": "6 Cl at 3.26 Å [TlCl₆ octahedron, angles 86 to 94°]", "Tl2": "6 Cl at 3.18 Å [TlCl₆ octahedron, angles 86 to 94°]", "Cl1": "3 Tl (1 at 3.18 and 2 at 3.26 Å), 2 Rb at 3.30 Å and 1 Cs at 3.37 Å", "Cl2": "3 Tl (2 at 3.18 and 1 at 3.26 Å), 1 Rb at 3.30 Å and 2 Cs at 3.37 Å"}, "lowest_mixture_of_other_formulas": [{"formula": "TlCl", "space_group": "Pm-3m", "share_of_atoms": 0.5, "formation_energy_eV_per_atom": -1.214, "structure_is_from": "the Materials Project"}, {"formula": "CsCl", "space_group": "Pm-3m", "share_of_atoms": 0.25, "formation_energy_eV_per_atom": -2.341, "structure_is_from": "the Materials Project"}, {"formula": "RbCl", "space_group": "Pm-3m", "share_of_atoms": 0.25, "formation_energy_eV_per_atom": -2.282, "structure_is_from": "the Materials Project"}], "energy_above_that_mixture_meV_per_atom": 40}, "notes_on_the_results": {"notes": ["Through its 6 Cl, each Tl shares edges with 6 Tl. That count leaves out Cs and Rb.", "The RbCl in the mixture lies 5 meV per atom below its usual form, which is in space group Fm-3m (COD 9009736).", "No moments survive from a start with parallel spins.", "The band gap is indirect, from the zone-boundary point k = (0, 0.5, 0.5) to the zone-boundary point k = (0.5, 0, 0). The least direct gap lies at the zone-boundary point k = (0.5, 0, 0). Here k is in the reciprocal axes of the conventional cell."], "on_the_method": {"known_error": "On compounds with a large volume per atom in our tests, it missed measured formation enthalpies by 0.06 eV per atom and volumes by 1.7% on average. Its competing phases and elements may have used any of our builds. Put on one zero, their energies agreed within 0.13 meV per atom in nine of ten, but about one magnetic run in fifty ended in another state."}}, "run_times": {"relaxation_and_ground_state": ["The learned potential PET-MAD, first guess at the structure, which DFT may not use (8 atoms): 11 s on 4 vCPUs (AMD EPYC).", "Our DFT code, r²SCAN+rVV10 single point, 2 runs (8 atoms): 7 s (24 k-points) and 12 s (32 k-points, spin-polarised) on 4 vCPUs (Intel Xeon).", "Our DFT code, r²SCAN+rVV10 relaxation (8 atoms, 32 k-points, 5 steps): 16 s on 4 vCPUs (Intel Xeon).", "Our DFT code, r²SCAN+rVV10 relaxation (8 atoms, 128 k-points, 2 steps): 6 s on 16 vCPUs (AMD EPYC).", "Our DFT code, r²SCAN+rVV10 single point with band energies (8 atoms, 32 k-points, bands at 96 k-points): 7 s on 16 vCPUs (Intel Xeon).", "Our DFT code, r²SCAN+rVV10 single point with band energies (8 atoms, 32 k-points, bands at 37 k-points): 12 s on 4 vCPUs (Intel Xeon).", "Our DFT code, r²SCAN+rVV10+SOC single point with band energies, 2 runs (8 atoms, 24 k-points): 5 s (with a search for the band edges over many further k-points) and 12 s (bands at 13 k-points) on 16 vCPUs.", "Together these used 12 vCPU-minutes."]}}